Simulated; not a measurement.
{"formula": "TiFeCo6", "space_group": "P4/mmm", "property": "electric field gradients and quadrupole couplings", "method": {"name": "r²SCAN", "program": "dft", "known_error": "In our tests on 74 crystals, none a known magnet or with a U, 83 quadrupole couplings lay typically 10% from the measured ones, but small ones can be far off, and in four salts with nearly degenerate d orbitals Fe's Mössbauer splittings were mostly 1.6 to 3 times too large."}, "notes": ["The gradients are for atoms at rest. Vzz is the tensor's principal value of largest size. A coupling is the size of eQVzz/h, for the isotope's tabulated quadrupole moment Q (Stone, IAEA, INDC(NDS)-0833, 2021). A site's number counts its element's sites in the structure's order.", "The gradients are those of the magnetic state, whose order, uneven filling of the orbitals or slight distortion can give a site a gradient or an asymmetry that the structure's symmetry forbids. Where it makes a site's atoms differ, the largest is given. An NQR line leaves out the hyperfine field of that order, which would split it.", "The remaining notes are on the crystal's structure and ground state.", "r²SCAN puts the magnetic metals Cr, Fe and Co too low in energy beside many of their compounds, so one that has been made can seem unstable, most of all where that element is among its competing phases.", "r²SCAN can give a metal moments that are too large, or that the real one lacks, and can choose the wrong order."], "caution": "Some of these results are doubtful; see the notes after them.", "structure": {"cell": {"a": 5.051, "c": 3.571}, "sites": [["Ti", "1a", 0, 0, 0], ["Fe", "1c", 0.5, 0.5, 0], ["Co", "2f", 0, 0.5, 0], ["Co", "4k", 0.2553, 0.2553, 0.5]], "relaxed_in": "r²SCAN", "starting_structure": "a calculated one from the Alexandria database"}, "values": {"sites": {"Ti": {"Vzz_1e21_V_per_m2": -0.82, "asymmetry": 0.0, "isotope": "49Ti", "quadrupole_coupling_size_MHz": 4.92, "highest_NQR_line_MHz": 1.05}, "Fe": {"Vzz_1e21_V_per_m2": 0.73, "asymmetry": 0.0}, "Co1": {"Vzz_1e21_V_per_m2": -1.5, "asymmetry": 0.61, "Vzz_axis": "at right angles to c (towards a neighbouring Fe)", "isotope": "59Co", "quadrupole_coupling_size_MHz": 15.2, "highest_NQR_line_MHz": 3.14}, "Co2": {"Vzz_1e21_V_per_m2": 1.42, "asymmetry": 0.19, "Vzz_axis": "at right angles to c", "isotope": "59Co", "quadrupole_coupling_size_MHz": 14.4, "highest_NQR_line_MHz": 3.08}}}, "ground_state": {"method": "r²SCAN", "program": "dft", "energy_above_hull_meV_per_atom": 85, "magnetic_order": "ferrimagnetic"}, "notes_on_the_results": {"notes": ["By Löwdin's projections, Co1's d orbitals hold 7.80 electrons, and dxy + dx²−y² − (dxz + dyz)/2 − dz² is −0.02, with z along the axis of Vzz; Co2's d orbitals hold 7.80 electrons, and dxy + dx²−y² − (dxz + dyz)/2 − dz² is +0.10, with z along the axis of Vzz. These counts move charge from anions to cations, so they compare only between sites with like neighbours, and to about 0.03 electron. A positive imbalance makes Vzz more positive, but uneven p orbitals, which aren't counted, often outweigh it.", "At Ti and Fe, a coarser mesh of k-points may change the gradient by up to a quarter, or by 0.04 × 10²¹ V/m² where it is small."]}, "run_times": {"this_property": ["r²SCAN single point with electric field gradients, 2 runs (8 atoms, spin-polarised): 43 s (1,944 k-points) and 67 s (4,096 k-points) on 16 vCPUs (AMD EPYC).", "r²SCAN single point (8 atoms, 900 k-points, spin-polarised): 82 s on 4 vCPUs (AMD EPYC).", "Together these used 35 vCPU-minutes."]}}